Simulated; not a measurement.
{"formula": "V3Se4", "space_group": "C2/m", "property": "altermagnetism and spin splitting", "method": {"name": "r²SCAN", "program": "dft", "known_error": "Its classing of a given order agreed with a second analysis for all 137 antiferromagnets in our tests, so it is as sure as the calculated order and structure."}, "notes": ["The remaining notes are on the crystal's structure and ground state.", "r²SCAN can give a metal moments that are too large, or that the real one lacks, and can choose the wrong order.", "r²SCAN's large moments on V made several metals' volumes over 5% too large in our tests."], "caution": "The crystal's structure or ground state is in some doubt; see the notes after the results.", "values": {"is_altermagnet": false, "largest_spin_moment_within_a_sphere_μB": 2.0}, "structure": {"cell": {"a": 13.622, "b": 3.601, "c": 6.352, "beta": 119.38}, "sites": [["V", "2a", 0, 0, 0], ["V", "4i", 0.2569, 0, 0.2226], ["Se", "4i", 0.1147, 0, 0.7815], ["Se", "4i", 0.3647, 0, 0.7036]], "relaxed_in": "r²SCAN", "starting_structure": "a calculated one from the Alexandria database"}, "ground_state": {"method": "r²SCAN", "program": "dft", "energy_above_hull_meV_per_atom": 0, "magnetic_order": "antiferromagnetic"}, "notes_on_the_results": {"notes": ["In the calculated order, spins are parallel out to 3.06 Å, and opposed in half of the V2–V2 pairs at 3.28 Å and in all of the V1–V1 pairs at 3.60 Å. An element's sites are numbered as they come in the structure. The real crystal's pattern can be another.", "It isn't an altermagnet, since a translation takes one spin's atoms to the other's, which makes the two spins' bands the same at every k-point. None of the orders that were searched is one.", "The remaining notes are on the crystal's structure and ground state.", "The crystal's relaxation moved far from the starting structure.", "In its magnetic order, a distortion strains the crystal by up to 1.1% and shifts atoms by up to 0.04 Å, which is averaged out in the structure that is given.", "The ground state's bands, in r²SCAN, touch or overlap only slightly, and that functional can close a real gap."]}}